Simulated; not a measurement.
{"material": "Cmcm ZrGe₂(010) on Pnma NiGe(001)", "family": "joints between two conductors", "design": {"substrate": "NiGe", "film": "ZrGe2", "fit": 1}, "method": "One abrupt interface between two stoichiometric slabs in vacuum, at 0 K, with the film strained to the substrate. Indices are on the axes of each space group's standard setting. Each crystal was relaxed beforehand in r²SCAN+rVV10 in VASP. The learned potential PET-MAD ranked its faces and endings, and with D3 chose the arrangement, and but for magnetic metals and some other magnets set the film's thinning and inner displacements and each slab's far face, which DFT holds as they are. r²SCAN+rVV10 in our DFT code (PAW, 480 eV, dipole correction) relaxed up to 6 Å on each side of the interface, and the same atoms of each slab alone, for up to three pairs of endings. The values are those of the pair with the highest work of separation less the cost of its two cuts, which is the potential's less what the bare slabs gain in DFT.", "check_against_measurements": {"summary": "The works were compared with published values for 30 pairs. The 6 pairs of solid elements, whose values rest on estimated surface energies, were 0.27 J/m² off (root mean square), but the 24 of a metal on a carbide, nitride or boride, mostly measured as liquid drops and then raised by 28% (the median by which the solid metals' calculated surface energies exceed their liquids' measured surface tensions), were 1.3 J/m² too high on average, and their differences hardly beat predicting none (1.15 against 1.26 J/m²). The work functions of 41 faces, nearly all of elements, were 0.31 eV off, and 0.11 eV too low on average. Works between other compounds, and the distance, are unchecked. About a fifth of the library was added after this comparison: most of its magnets, ordered alloys and semimetals, every crystal of over 24 atoms, and those with Pr, Nd or a noble gas.", "properties": {"work of separation": {"bar": "missed, with an error in a change of 1.18 J/m², against a bar of 0.45 and 1.44 for predicting no change", "least_change_taken_as_resolved": "1.45 J/m²"}, "contact potential": {"bar": "missed, with an error in a change of 0.41 eV, against a bar of 0.30 and 0.82 for predicting no change", "least_change_taken_as_resolved": "0.45 eV"}}}, "warnings": ["Nothing tests how far the two crystals would react in time, or whether this interface could be grown. Other faces, endings or oxygen contents can give very different values."], "caution": "Some of these results are doubtful; see the notes after them.", "substrate": {"formula": "NiGe", "space_group": "Pnma", "lattice_lengths_A": [5.315, 3.426, 5.777], "face": "(001)", "cells_in_the_ending": 1, "outer_planes_before_relaxing": "Ge, Ni at 0.6 Å, Ni at 1.3 Å, Ge at 1.9 Å", "on_the_relaxed_bare_face": "each element's outermost atom lies at a depth of 0.0 Å for Ge and 0.7 Å for Ni", "bare_work_function_eV": 4.6}, "film": {"formula": "ZrGe2", "space_group": "Cmcm", "lattice_lengths_A": [3.81, 15.131, 3.762], "face": "(010)", "cells_in_the_ending": 1, "outer_planes_before_relaxing": "Zr, Ge at 0.7 Å, Ge at 2.5 Å", "on_the_relaxed_bare_face": "each element's outermost atom lies at a depth of 0.0 Å for Ge and 0.8 Å for Zr", "note": "The lattice lengths are the unstrained crystal's, and the bare levels the strained film's.", "bare_work_function_eV": 4.41}, "fit": "4 cells of ZrGe₂(010) on 3 of NiGe(001), with [101] along [100], in 54.6 Å² and 96 atoms; the film is strained by −0.6% and −4.1% in the plane and +2.2% along its normal", "values": {"work_of_separation_J_per_m2": 2.5, "shortest_distance_across_A": 2.42, "contact_potential_eV": -0.19}, "standard_errors": {}, "definitions": {"work_of_separation_J_per_m2": "The energy to part the interface into two relaxed slabs, with the film still strained.", "shortest_distance_across_A": "The shortest distance between an atom of the substrate and one of the film.", "contact_potential_eV": "The film's work function less the substrate's, on the bare faces that join."}, "search": ["the learned potential PET-MAD, with D3's dispersion, relaxed 30 placings of 3 pairs of endings, and has a work of separation of 2.58 J/m² for this one", "NiGe ends, before relaxing and in one cell of its face, in Ge, Ni at 0.6 Å, Ni at 1.3 Å, Ge at 1.9 Å", "ZrGe₂ ends, before relaxing and in one cell of its face, in Zr, Ge at 0.7 Å, Ge at 2.5 Å"], "other_endings": ["in the same DFT with ZrGe₂ ending in Ge, Zr at 0.7 Å, Ge₂ at 2.9 Å, which ranks 0.08 J/m² behind: contact potential −0.14 eV and work of separation 2.33 J/m², with a bare work function of 4.45 eV for ZrGe₂ and Ge–Ge nearest across (its joined cell's furthest atom, of Ge, moved 0.58 Å)", "in the same DFT with ZrGe₂ ending in Ge₂, Zr at 2.2 Å, Ge at 2.9 Å, which ranks 0.46 J/m² behind: contact potential +0.70 eV and work of separation 2.05 J/m², with a bare work function of 5.30 eV for ZrGe₂ and Ge–Ge nearest across (its joined cell's furthest atom, of Ge, moved 0.28 Å)"], "bonding": "shortest distance across 2.42 Å (Ge–Ni, the film's atom first); contacts within 1.17 times their covalent radii and 0.7 Å of both atoms' shortest: Ge–Ni 7.3 per nm² at 2.42–2.64 Å, Ge–Ge 5.5 per nm² at 2.55–2.75 Å, Zr–Ge 11.0 per nm² at 2.64–3.04 Å, Zr–Ni 9.2 per nm² at 2.86–3.23 Å", "structure": {"cell_A": [[0.0, 5.315, 0.0], [-10.277, 0.0, 0.0], [0.0, 0.0, 40.32]], "symbols": "Ge Ni Ni Ge Ge Ni Ni Ge Ge Ni Ni Ge Ge Ni Ni Ge Ge Ni Ni Ge Ge Ni Ni Ge Ge Ni Ni Ge Ge Ni Ni Ge Ge Ni Ni Ge Ge Ni Ni Ge Ge Ni Ni Ge Ge Ni Ni Ge Ge Ge Zr Ge Ge Zr Ge Ge Zr Ge Ge Zr Ge Ge Zr Ge Ge Zr Ge Ge Zr Ge Ge Zr Ge Ge Zr Ge Ge Zr Ge Ge Zr Ge Ge Zr Ge Ge Zr Ge Ge Zr Ge Ge Zr Ge Ge Zr", "substrate_atoms": 48, "positions_from_the_learned_potential_A": [[-5.99, 1.62, 7.45], [-4.28, 0.12, 8.0], [-4.28, 2.71, 8.58], [-5.99, 4.29, 9.1], [-4.28, 1.05, 10.2], [-5.99, 2.65, 10.77], [-5.99, 5.28, 11.42], [-4.28, 3.68, 12.06], [-6.04, 1.64, 13.05], [-4.39, 0.03, 13.68], [-4.28, 2.71, 14.24], [-6.03, 4.19, 15.09], [-4.41, 1.14, 15.92], [-6.28, 2.62, 16.97], [-5.85, 5.29, 17.28], [-4.13, 3.53, 17.52], [-2.56, 1.62, 7.45], [-0.85, 0.12, 8.0], [-0.85, 2.71, 8.58], [-2.57, 4.29, 9.1], [-0.85, 1.05, 10.2], [-2.57, 2.65, 10.77], [-2.57, 5.28, 11.42], [-0.86, 3.68, 12.06], [-2.56, 1.58, 13.06], [-0.74, 0.02, 13.69], [-0.85, 2.69, 14.27], [-2.57, 4.35, 14.78], [-0.79, 1.07, 15.97], [-2.57, 2.57, 16.24], [-2.67, 0.01, 17.01], [-1.04, 3.6, 17.53], [-9.42, 1.62, 7.45], [-7.71, 0.12, 8.0], [-7.7, 2.71, 8.58], [-9.42, 4.29, 9.1], [-7.7, 1.05, 10.2], [-9.42, 2.65, 10.77], [-9.42, 5.28, 11.42], [-7.71, 3.68, 12.06], [-9.38, 1.64, 13.05], [-7.71, 0.0, 13.76], [-7.71, 2.66, 14.39], [-9.39, 4.19, 15.1], [-7.71, 0.96, 16.04], [-9.13, 2.63, 17.0], [-9.51, 5.29, 17.28], [-7.68, 4.11, 18.18], [-8.95, 0.24, 32.87], [-1.24, 0.24, 32.86], [-10.23, 1.56, 30.55], [-10.23, 4.22, 29.93], [-1.25, 0.23, 28.13], [-8.95, 0.24, 27.34], [-7.67, 1.56, 25.14], [-10.23, 1.56, 25.13], [-1.3, 0.18, 22.96], [-9.12, 0.45, 21.9], [-10.26, 1.5, 18.98], [-7.68, 1.49, 19.59], [-3.81, 0.24, 32.87], [-6.38, 0.24, 32.86], [-5.1, 1.56, 30.55], [-5.1, 4.22, 29.93], [-6.38, 0.23, 28.13], [-3.81, 0.24, 27.34], [-2.53, 1.56, 25.14], [-5.1, 1.56, 25.13], [-6.44, 0.16, 22.96], [-3.92, 0.39, 21.97], [-5.11, 1.53, 19.0], [-2.55, 1.66, 19.75], [-1.24, 2.9, 32.87], [-3.81, 2.89, 32.86], [-2.53, 4.22, 30.55], [-2.53, 1.56, 29.93], [-3.81, 2.89, 28.13], [-1.25, 2.89, 27.34], [-10.24, 4.22, 25.14], [-2.53, 4.22, 25.13], [-3.75, 2.97, 22.95], [-1.14, 2.77, 21.96], [-2.51, 4.31, 20.45], [-10.16, 4.16, 19.84], [-6.38, 2.9, 32.87], [-8.95, 2.89, 32.86], [-7.67, 4.22, 30.55], [-7.67, 1.56, 29.93], [-8.95, 2.89, 28.13], [-6.38, 2.89, 27.34], [-5.1, 4.22, 25.14], [-7.66, 4.22, 25.13], [-8.9, 2.94, 22.96], [-6.21, 2.64, 21.93], [-7.67, 4.17, 20.74], [-5.14, 4.22, 19.86]], "relaxed_positions_A": [[-5.99, 1.62, 7.45], [-4.28, 0.12, 8.0], [-4.28, 2.71, 8.58], [-5.99, 4.29, 9.1], [-4.28, 1.05, 10.2], [-5.99, 2.65, 10.77], [-5.99, 5.28, 11.42], [-4.28, 3.68, 12.06], [-6.03, 1.64, 13.05], [-4.38, 0.02, 13.69], [-4.28, 2.7, 14.25], [-6.03, 4.2, 15.09], [-4.38, 1.1, 15.94], [-6.29, 2.63, 16.97], [-5.87, 5.31, 17.3], [-4.16, 3.55, 17.49], [-2.56, 1.62, 7.45], [-0.85, 0.12, 8.0], [-0.85, 2.71, 8.58], [-2.57, 4.29, 9.1], [-0.85, 1.05, 10.2], [-2.57, 2.65, 10.77], [-2.57, 5.28, 11.42], [-0.86, 3.68, 12.06], [-2.56, 1.6, 13.04], [-0.75, 0.02, 13.7], [-0.85, 2.69, 14.27], [-2.57, 4.34, 14.81], [-0.76, 1.1, 15.97], [-2.57, 2.55, 16.25], [-2.6, 0.0, 17.04], [-0.99, 3.56, 17.51], [-9.42, 1.62, 7.45], [-7.71, 0.12, 8.0], [-7.7, 2.71, 8.58], [-9.42, 4.29, 9.1], [-7.7, 1.05, 10.2], [-9.42, 2.65, 10.77], [-9.42, 5.28, 11.42], [-7.71, 3.68, 12.06], [-9.38, 1.63, 13.05], [-7.7, -0.01, 13.75], [-7.71, 2.65, 14.4], [-9.38, 4.21, 15.1], [-7.7, 0.95, 16.06], [-9.11, 2.64, 16.97], [-9.52, 5.29, 17.31], [-7.69, 4.1, 18.2], [-8.97, 0.23, 32.91], [-1.26, 0.22, 32.89], [-10.26, 1.55, 30.58], [-10.26, 4.21, 29.96], [-1.27, 0.22, 28.16], [-8.98, 0.22, 27.37], [-7.69, 1.55, 25.17], [-10.26, 1.55, 25.16], [-1.33, 0.17, 22.97], [-9.14, 0.42, 21.93], [-10.26, 1.51, 19.03], [-7.68, 1.46, 19.62], [-3.83, 0.23, 32.91], [-6.4, 0.22, 32.89], [-5.12, 1.55, 30.58], [-5.12, 4.21, 29.96], [-6.41, 0.22, 28.16], [-3.84, 0.22, 27.37], [-2.55, 1.55, 25.17], [-5.12, 1.55, 25.16], [-6.47, 0.13, 22.97], [-3.95, 0.36, 22.0], [-5.11, 1.5, 19.05], [-2.55, 1.65, 19.82], [-1.26, 2.88, 32.91], [-3.83, 2.88, 32.89], [-2.55, 4.21, 30.58], [-2.55, 1.55, 29.96], [-3.84, 2.88, 28.16], [-1.27, 2.88, 27.37], [-10.26, 4.21, 25.17], [-2.55, 4.21, 25.16], [-3.76, 2.95, 22.95], [-1.15, 2.77, 21.99], [-2.53, 4.3, 20.5], [-10.2, 4.17, 19.85], [-6.4, 2.88, 32.91], [-8.97, 2.88, 32.89], [-7.69, 4.21, 30.58], [-7.69, 1.55, 29.96], [-8.98, 2.88, 28.16], [-6.41, 2.88, 27.37], [-5.12, 4.21, 25.17], [-7.69, 4.21, 25.16], [-8.91, 2.93, 22.98], [-6.25, 2.65, 22.0], [-7.69, 4.15, 20.75], [-5.15, 4.17, 19.86]], "largest_force_eV_per_A": 0.035}, "notes_on_the_results": {"warnings": ["The joined cell has rearranged, moving an atom of Ge in ZrGe₂ by 1.4 Å, and another search could end elsewhere.", "Alone, the slab of ZrGe₂ has rearranged, moving an atom of Ge by 1.3 Å, much as in the joined cell. Its bare levels are that slab's, and the work is measured against it."]}, "run_times": ["structure search with the learned potential PET-MAD and D3 (96 atoms): 132 s on 16 vCPUs (AMD EPYC).", "r²SCAN+rVV10 relaxation of a slab in our DFT code, 7 runs (48 to 96 atoms): 46 to 301 s each on 16 vCPUs (AMD EPYC, Intel Xeon).", "r²SCAN+rVV10 single point of a slab in our DFT code, 7 runs (48 to 96 atoms): 36 to 299 s each on 16 vCPUs (AMD EPYC, Intel Xeon)."]}